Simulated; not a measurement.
{"formula": "Sr2NiPd4Ga3", "space_group": "P-4m2", "property": "Bader charges", "method": {"name": "r²SCAN, with Bader's analysis of the density", "program": "our DFT code", "known_error": "In our tests on over 100 crystals, our DFT code's and VASP's mean charges of an element differed by 0.01 e in the median, and by about 0.3 e at most, in perchlorates, where our DFT code's match a calculation with all the electrons."}, "notes": ["Sites are numbered by element in the order of the structure's list, and are given only where an element's atoms differ by 0.05 e or more.", "A Bader charge is not an oxidation state: in a salt it's usually smaller, and in an alloy it also counts how the atoms share the space.", "Our own script averages the atoms' charges, and gives any maximum of the density on a bond between two like atoms of a non-metal or metalloid to those atoms.", "Electrons between the atoms, as in an electride, count as an atom's unless the density has a maximum there."], "values": {"mean_charges_e": {"Sr": 1.4, "Ni": -0.12, "Pd": -0.83, "Ga": 0.2}, "charges_of_unlike_sites_e": {"Pd1": -0.71, "Pd2": -0.68, "Pd3": -0.95}, "mean_basin_volumes_Å3": {"Sr": 18.1, "Ni": 15.8, "Pd": 22.6, "Ga": 16.8}}, "structure": {"cell": {"a": 4.287, "c": 10.482}, "sites": [["Sr", "2g", 0, 0.5, 0.2416], ["Ni", "1a", 0, 0, 0], ["Pd", "1c", 0.5, 0.5, 0.5], ["Pd", "1d", 0, 0, 0.5], ["Pd", "2g", 0, 0.5, 0.8687], ["Ga", "1b", 0.5, 0.5, 0], ["Ga", "2g", 0, 0.5, 0.6276]], "relaxed_in": "r²SCAN", "starting_structure": "a calculated one from the Alexandria database"}, "ground_state": {"method": "r²SCAN", "program": "our DFT code", "energy_above_hull_meV_per_atom": 104, "magnetic_order": "none"}, "run_times": {"this_property": ["Our DFT code, r²SCAN single point with Bader charges (10 atoms, 432 k-points): 62 s on 4 vCPUs (Intel Xeon)."]}}